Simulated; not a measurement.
{"formula": "Fe2Se", "space_group": "Cmcm", "property": "altermagnetism and spin splitting", "method": {"name": "r²SCAN+rVV10", "program": "dft", "known_error": "Its classing of a given order agreed with a second analysis for all 137 antiferromagnets in our tests, so it is as sure as the calculated order and structure."}, "notes": ["These values belong to the calculated collinear order, which may well not be the real one, and another order would have others.", "The remaining notes are on the crystal's structure and ground state.", "r²SCAN+rVV10 can give a metal moments that are too large, or that the real one lacks, and can choose the wrong order.", "r²SCAN puts the magnetic metals Cr, Fe and Co too low in energy beside many of their compounds, so this crystal's energy above the hull may be too high."], "caution": "The crystal's structure or ground state is in some doubt; see the notes after the results.", "structure": {"cell": {"a": 3.867, "b": 16.202, "c": 3.213}, "sites": [["Fe", "4c", 0, 0.0654, 0.25], ["Fe", "4c", 0, 0.4427, 0.25], ["Se", "4c", 0, 0.6666, 0.25]], "relaxed_in": "r²SCAN+rVV10", "starting_structure": "a calculated one from the Alexandria database"}, "values": {"is_altermagnet": false, "largest_spin_moment_within_a_sphere_μB": 3.16}, "ground_state": {"method": "r²SCAN+rVV10", "program": "dft", "energy_above_hull_meV_per_atom": 123, "magnetic_order": "antiferromagnetic", "kind_of_order_is_decided_in_this_method": false}, "notes_on_the_results": {"notes": ["In the calculated order, spins are parallel out to 6.02 Å, and opposed in all of the Fe1–Fe2 pairs at 6.11 Å and in none at 6.13 Å. An element's sites are numbered as they come in the structure. The real crystal's pattern can be another.", "It isn't an altermagnet, since a translation takes one spin's atoms to the other's, which makes the two spins' bands the same at every k-point. None of the orders that were searched is one.", "The remaining notes are on the crystal's structure and ground state.", "The magnetic order is undecided, since the lowest states are too close to rank with confidence."]}}